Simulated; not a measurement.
{"formula": "OsS2", "space_group": "Pa-3", "property": "refractive index and optical absorption", "method": {"name": "r²SCAN with spin–orbit coupling, by independent particles, with the shift that would give HSE06's gap without the coupling, and without excitons, local fields or phonons", "program": "dft", "known_error": "In our test on pyrite, in which so large a shift was set by d levels, this method put the edge of absorption over 1 eV too high."}, "notes": ["Each transition is smeared by 0.1 eV, which limits how well an onset is placed.", "The onsets share the error of HSE06's gap. In our tests on 13 compounds of Ru, Rh or Os without moments, to which it gave under 2.3 eV, HSE06's gap was always wider than the measured one, by 0.35 eV on average.", "The remaining notes are on the crystal's structure and ground state.", "The ground state's two gaps alone don't show whether spin–orbit coupling has inverted the bands."], "caution": "Some of these results are doubtful; see the notes after them.", "structure": {"cell": {"a": 5.638}, "sites": [["Os", "4a", 0, 0, 0], ["S", "8c", 0.385, 0.385, 0.385]], "relaxed_in": "r²SCAN", "starting_structure": "a measured one from the Crystallography Open Database"}, "values": {"refractive_index_at_long_wavelengths": 3.62, "electronic_permittivity": 13.1, "refractive_index_at_589_nm": 4.01, "abbe_number": null, "onset_of_direct_absorption_at_1_per_μm_eV": 1.3, "onset_above_band_gap_eV": 0.6, "onset_of_direct_absorption_at_10_per_μm_eV": 2.8, "direct_absorption_at_589_nm_per_μm": 1.7, "efficiency_of_an_ideal_solar_cell_0.5_μm_thick_by_direct_absorption_percent": 13.1}, "ground_state": {"method": "r²SCAN", "program": "dft", "energy_above_hull_meV_per_atom": 0, "magnetic_order": "none"}, "notes_on_the_results": {"notes": ["The shift to HSE06's gap, of 0.72 eV, is probably set by d or f levels. It would then be false for the other transitions, and this spectrum far from the real one.", "Every transition is moved up by 0.72 eV, which without the coupling would make the least direct gap 1.15 eV, as in HSE06. The coupling narrows r²SCAN's least direct gap by 0.22 eV, to 0.21 eV, which the shift makes 0.93 eV. It narrows r²SCAN's band gap by 0.07 eV, and the same change turns the 0.77 eV in HSE06 into 0.70 eV.", "Direct absorption that is under 1 per μm, but can still matter in a thick piece, begins at the least direct gap of 0.93 eV.", "Up to 8 eV, the mean ε₂, smoothed, has a peak of 19 at 4.6 eV.", "Light of 589 nm lies above the direct gap, so the index there is the real part of a complex one, which we haven't tested and which can change fast with the wavelength. The index rises by 0.4359 from 656 to 486 nm, for an Abbe number of 6.9, which doesn't count, since the crystal absorbs at or near those wavelengths.", "Sunlight (AM1.5G) offers 60.6 mA/cm² above the band gap of 0.70 eV, of which a film 500 nm thick on a mirror, with no reflection at its front, absorbs 34.6. With only the radiative loss of a perfect absorber with that gap, a film's efficiency would be 13.1%. That is as uncertain as the absorption near the edge.", "Without the coupling, by the same functional and shift, absorption would reach 1 per μm at 1.62 eV, which is 0.85 eV above its band gap of 0.77 eV; at 589 nm the absorption would be 1.3 per μm and the index 3.97; a film's efficiency would be 10.3%.", "The shift exceeds the unshifted direct gap with the coupling, so the strength of the absorption near the edge is uncertain.", "The remaining notes are on the crystal's structure and ground state.", "Learned potentials relaxed some other structures of this formula and put them higher, and DFT didn't calculate them, so one may still be lower.", "In r²SCAN, a gap as narrow as this crystal's is often half the real one, or less."]}, "run_times": {"this_property": ["r²SCAN single point (12 atoms, 54 k-points): 2 s on 4 vCPUs (AMD EPYC).", "HSE06 single point with band energies (12 atoms, 5×5×5 k-mesh, bands at 1 k-point): 24 s on 16 vCPUs (Intel Xeon).", "HSE06 single point (12 atoms, 5×5×5 k-mesh): 35 s on 16 vCPUs (Intel Xeon).", "r²SCAN+SOC single point with band energies (12 atoms, 5×5×5 k-mesh, with a search for the band edges): 2.0 min on 16 vCPUs (AMD EPYC).", "r²SCAN+SOC ground state and band symmetries (12 atoms, 6×6×6 k-mesh): 32 s on 16 vCPUs (Intel Xeon).", "r²SCAN+SOC single point with independent-particle optics (12 atoms, 128 k-points, 3,456-point k-mesh for the optics, 118 empty bands): 9.9 min on 16 vCPUs (Intel Xeon).", "r²SCAN single point with independent-particle optics (12 atoms, 128 k-points, 3,456-point k-mesh for the optics, 59 empty bands): 33 s on 16 vCPUs (AMD EPYC).", "r²SCAN single point with independent-particle optics (12 atoms, 250 k-points, 59 empty bands): 81 s on 4 vCPUs (AMD EPYC).", "Together these used 3.8 vCPU-hours."]}}